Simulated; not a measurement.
{"formula": "Sn5Te4S", "space_group": "R3m", "property": "Pockels effect", "method": {"name": "r²SCAN perturbation theory for χ⁽²⁾, the Raman tensors and the Born charges, and r²SCAN+rVV10 finite displacements for the vibrations at Γ, in a clamped cell at 0 K and at low optical frequency", "program": "The DFT code, with our own scripts for combining those by Veithen, Gonze and Ghosez's formula", "known_error": "The error of these figures isn't known, since our tests against measurement counted no such run."}, "notes": ["Where a cation has a lone pair, as Pb, Bi and Sn can, r²SCAN can greatly overstate the polar distortion, as it did in PbTiO₃ and Sn₂P₂S₆."], "caution": "Some of these results are doubtful; see the notes after them.", "structure": {"cell": {"a": 4.398, "c": 53.9}, "sites": [["Sn", "3a", 0, 0, 0], ["Sn", "3a", 0, 0, 0.1944], ["Sn", "3a", 0, 0, 0.3886], ["Sn", "3a", 0, 0, 0.5972], ["Sn", "3a", 0, 0, 0.7915], ["Te", "3a", 0, 0, 0.0882], ["Te", "3a", 0, 0, 0.2967], ["Te", "3a", 0, 0, 0.4911], ["Te", "3a", 0, 0, 0.8939], ["S", "3a", 0, 0, 0.6918]], "relaxed_in": "r²SCAN+rVV10", "starting_structure": "a calculated one, made by putting other elements into a structure from the Materials Project or the Crystallography Open Database and relaxing it with the learned potential PET-OMat"}, "values": {"largest_r_pm_per_V": null, "largest_n3r_pm_per_V": null, "largest_n3r_over_the_permittivity_along_the_field_pm_per_V": null}, "ground_state": {"method": "r²SCAN+rVV10", "program": "dft", "energy_above_hull_meV_per_atom": 29, "magnetic_order": "none"}, "notes_on_the_results": {"notes": ["This run failed a check, so its figures are only in these notes, as calculated, and aren't given as values. In r²SCAN+rVV10 the gap is only 0.10 eV, under our limit of 0.3 eV, below which a response of third order may be far off. In r²SCAN+rVV10 the least direct gap is only 0.12 eV, under our limit of 0.7 eV, below which a response of third order depends strongly on the gap, and may not be converged. In r²SCAN+rVV10 the gap is only 0.10 eV, just under our limit of 0.1 eV, below which the response to a field may not be converged.", "No r is given. A vibration at Γ is imaginary, at 41i cm⁻¹, so in r²SCAN+rVV10 the crystal would distort, unless zero-point motion or heat holds it. The ions' response is given only at a minimum. That vibration's kinetic energy is 50% Sn, 38% Te and 13% S. Moving the atoms along the vibration at 41i cm⁻¹ would lower the space group to Cm, or further, depending on how its components are combined.", "The electrons' response keeps r²SCAN's own gap, which is about 0.5 eV on its k-mesh, though a mesh can miss the band edges. Their part of r doesn't rest on the vibrations, and in its own best directions reaches 56.6 pm/V. Their refractive index at low frequency is 7.048 for light polarised across c and 6.950 along it.", "Spin–orbit coupling, which this response leaves out, closes the crystal's calculated gap, and if it closes the real one these values don't hold.", "The remaining notes are on the crystal's structure and ground state.", "In r²SCAN+rVV10, a gap as narrow as this crystal's is often half the real one, or less."]}, "run_times": {"this_property": ["r²SCAN DFPT Raman tensors and χ⁽²⁾ with their ground state (10 atoms, 49 k-points, 784-point k-mesh for the density and further k-points of its own for the field's response): 49 min on 16 vCPUs (AMD EPYC).", "r²SCAN+rVV10 finite-difference Γ-point phonons with their ground state, 2 runs (10 atoms): 97 s (169 k-points) and 7.2 min (675 k-points) on 16 vCPUs.", "r²SCAN DFPT permittivity and Born charges with their ground state (10 atoms, 169 k-points, 968-point k-mesh for the density and further k-points of its own for the field's response): 8.7 min on 16 vCPUs (Intel Xeon).", "Together these used 18 vCPU-hours."]}}